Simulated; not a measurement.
{"capacitor": "A film of tetragonal (P4mm) BaTiO₃ (001), 17 cation planes thick, ending in TiO₂, at the polar bulk's lattice, between SrO-ended SrRuO₃(001) electrodes, with Zr in place of all the outermost cations at the top face", "model": "It's a periodic stack at 0 K, which starts as one domain with abrupt, coherent interfaces, though the search may move their outermost anions. One slab of the electrode joins the film's top to the next image's bottom, which shorts the capacitor. The cell's area is 15.7 Å², each plane has 1 of the film's cations, and the electrodes are strained onto it. All but three planes at each face of the film move sideways as one, so in its middle the octahedra can't tilt, nor the film polarise in its plane. Each electrode is centred on the fourfold axis of a simple perovskite's cell, and the stack is held to whatever symmetry it has.", "method": "Plane-wave PAW DFT in VASP 6.6.1 at 520 eV, with 6 irreducible k-points, Gaussian smearing of 0.15 eV and no spin. For each face the learned potential PET-MAD proposed structures, from the registries that keep a simple perovskite's fourfold axis, at one orientation of the electrode. The whole stack's atoms and its third cell vector were then relaxed in r²SCAN+rVV10, with PET-MAD proposing the steps. Every other method is a single point on that structure. A barrier is the distance from the Fermi level to the film's band edge, extrapolated to its outermost cations along the straight line of the electrostatic potential at its middle's atoms, whose slope is the field. In a polar (001) fluorite that line is fitted with a tail from each face, which falls to 31% a plane, so its field is the one that the middle would have without the faces' distortions. r²SCAN+rVV10's edges are those of a crystal that repeats the film's middle, on a Γ-centred mesh and without spin–orbit coupling. Each other method's edges are those, moved by its difference from r²SCAN+rVV10 in the bulk. r²SCAN+rVV10, PBEsol, LDA and RPBE, whose gaps are too small, are each self-consistent in the whole stack, as is TASK, whose gap is wider. The values with HSE06's edges keep r²SCAN+rVV10's potential and Fermi level in the stack. The polarisation is the Berry phase of the crystal that repeats the middle, and the displacement field adds the electrons' response to the film's field, by PBEsol's optical permittivity. A layer's offset is null where it lacks a fifth or more of the bulk's anions. A contact is a pair within 1.2 times the sum of its covalent radii, and isn't a bond where anions lie between two metals.", "known_errors": "These ideal interfaces miss our marks against measured ones, which are rough, oxidised and full of defects. Our 52 barriers with HSE06's edges are a mean of 0.6 eV (28%) off, counting three that we couldn't calculate as wholly wrong, and their changes between electrodes 0.47 eV (94%), with 71% of signs right. In GaN the Fermi level always came out too near the valence band, by up to 1.2 eV. In our own tests, HSE06 in the whole stack differed from its edges alone by a mean of 0.15 eV, and by up to 0.7 (25%). An electrode twice as thick moved two stacks' barriers by up to 0.07 eV (3%), and Quantum ESPRESSO matched VASP's PBEsol barriers to a mean of 0.01 eV (under 1%). The barriers' changes on switching also miss our mark. Eight are a mean of 0.7 eV (130%) from measured ones, which is worse than guessing no change. SrRuO₃'s screening length on BaTiO₃ is 2.1 and 3.4 times two measured ones. An electrode twice as thick moved two stacks' changes by 0.05 eV (14 and 10%). The four built-in voltages that we checked against measurements were a mean of 1.3 V (about 190%) off, and two had the wrong sign. These energies have no measured values to be checked against. Faces of nearly the same energy can have very different barriers, and the search can miss a lower one. Between HfO₂, Hf₀.₅Zr₀.₅O₂ and ZrO₂ on one electrode, beyond the usual shift between those films, 30% of the barriers differed by over 0.25 eV (14% of their mean), and the worst by 2.5 eV, which can reverse the change on switching. So such a difference may come from the face that was found, and not from the film or electrode.", "numerical_checks": {"polarised_upwards": "The relaxation took 7 DFT points, and left a largest force of 0.030 eV/Å. A single point with spin ended with moments of up to 1.51 µB, on Ru, and an energy 0.985 eV a cell lower. A finer k-mesh moves PBEsol's barriers by up to 0.019 eV (1.0% of its gap), and the voltage across the film from -0.546 to -0.551 V (by 1%). Spin moves r²SCAN+rVV10's barriers by up to 0.066 eV (3.0% of its gap), and the voltage across the film from -0.532 to -0.593 V (by 11%).", "polarised_downwards": "The relaxation took 7 DFT points, and left a largest force of 0.029 eV/Å. A single point with spin ended with moments of up to 1.51 µB, on Ru, and an energy 0.997 eV a cell lower. A finer k-mesh moves PBEsol's barriers by up to 0.017 eV (0.9% of its gap), and the voltage across the film from 0.529 to 0.531 V (by 0%). Spin moves r²SCAN+rVV10's barriers by up to 0.042 eV (1.9% of its gap), and the voltage across the film from 0.608 to 0.610 V (by 0%)."}, "doubts": ["Some of these results are doubtful; see the notes after them."], "the_film's_bulk": {"lattice": "stress-free", "atoms_in_its_cell": 5, "that_cell's_r²SCAN+rVV10_edges_A": [3.965, 3.965, 4.061], "angles_deg": [90.0, 90.0, 90.0], "gaps_eV": {"r²SCAN+rVV10": 2.23, "PBEsol": 1.83, "LDA": 1.78, "RPBE": 1.91, "TASK": 2.62, "HSE06": 3.33}, "the_polar_phase's_r²SCAN+rVV10_polarisation_across_the_film_uC_per_cm2": 34.4, "its_PBEsol_optical_permittivity": 5.65}, "the_electrodes": {"crystal": "cubic perovskite SrRuO₃", "face": "SrO-ended SrRuO₃(001)", "r²SCAN+rVV10_bulk_a_b_c_A": [3.919, 3.919, 3.919], "principal_strains_to_fit_the_film_percent": [1.2, 1.2], "atomic_planes": 7, "atoms_in_its_first_plane": {"Sr": 1, "O": 1}}, "on_switching": {"about": "Each electrode keeps one registry in both polarities, but its bonding can change. The effective screening length is ε₀ times the barrier's change over the displacement field's, and is negative where that bonding outweighs the imperfect screening.", "the_bottom_electrode": {"electron_barrier_with_the_polarisation_pointing_away_less_towards_it_eV": {"r²SCAN+rVV10": 0.94, "PBEsol": 0.84, "LDA": 0.83, "RPBE": 0.86, "TASK": 1.05, "the_methods_agree_in_sign": "yes", "PBEsol_on_a_finer_k-mesh": 0.84, "r²SCAN+rVV10_with_spin": 0.97}, "r²SCAN+rVV10_effective_screening_length_A": 0.156}, "the_top_electrode": {"electron_barrier_with_the_polarisation_pointing_away_less_towards_it_eV": {"r²SCAN+rVV10": 0.2, "PBEsol": 0.24, "LDA": 0.26, "RPBE": 0.24, "TASK": 0.26, "the_methods_agree_in_sign": "yes", "PBEsol_on_a_finer_k-mesh": 0.24, "r²SCAN+rVV10_with_spin": 0.23}, "r²SCAN+rVV10_effective_screening_length_A": 0.034}, "built-in_voltage_as_the_top's_electron_barrier_less_the_bottom's_interpolated_to_no_displacement_field_V": {"r²SCAN+rVV10": 0.06, "PBEsol": 0.01, "LDA": 0.01, "RPBE": 0.03, "TASK": 0.06, "the_methods_agree_in_sign": "too close to tell"}, "mean_of_the_two_electron_barriers_upwards_less_downwards_eV": {"r²SCAN+rVV10": 0.37, "PBEsol": 0.3, "LDA": 0.29, "RPBE": 0.31, "TASK": 0.39, "the_methods_agree_in_sign": "yes"}, "energy_polarised_upwards_less_downwards_J_per_m2": {"r²SCAN+rVV10": 0.01, "PBEsol": 0.01, "LDA": 0.04, "RPBE": -0.06, "the_methods_agree_in_sign": "no", "PBEsol_on_a_finer_k-mesh": 0.01, "r²SCAN+rVV10_with_spin": 0.03}, "r²SCAN+rVV10_voltage_on_the_top_electrode_that_would_make_both_equally_stable_to_first_order_V": -0.03}, "what_the_change_does": {"about": "These are against the same capacitor with no change. The changed face was searched afresh, so they include any change in its reconstruction or registry, which can outweigh a small change's own effect.", "without_the_change": "It stays polar, with 62% of the bulk's polarisation across its middle.", "polarised_upwards": {"outcome": "It stays polar, with 82% of the bulk's polarisation across its middle.", "shift_of_the_top's_electron_barrier_eV": {"r²SCAN+rVV10": 0.29, "PBEsol": 0.19, "LDA": 0.18, "RPBE": 0.22, "TASK": 0.32, "the_methods_agree_in_sign": "yes"}}, "polarised_downwards": {"outcome": "It stays polar, with 77% of the bulk's polarisation across its middle.", "shift_of_the_top's_electron_barrier_eV": {"r²SCAN+rVV10": -0.21, "PBEsol": -0.21, "LDA": -0.2, "RPBE": -0.2, "TASK": -0.22, "the_methods_agree_in_sign": "yes"}}}, "polarised_upwards": {"outcome": "It stays polar, with 82% of the bulk's polarisation across its middle.", "between_the_outermost_cation_planes_A": 32.5, "barriers_at_the_bottom_and_top_eV": {"HSE06's edges on r²SCAN+rVV10's line-up": {"for_electrons": [1.61, 1.07], "for_holes": [1.72, 2.25]}, "r²SCAN+rVV10": {"for_electrons": [1.21, 0.68], "for_holes": [1.0, 1.53]}, "PBEsol": {"for_electrons": [0.92, 0.37], "for_holes": [0.89, 1.44]}, "LDA": {"for_electrons": [0.87, 0.32], "for_holes": [0.89, 1.44]}, "RPBE": {"for_electrons": [0.99, 0.45], "for_holes": [0.9, 1.45]}, "TASK": {"for_electrons": [1.45, 0.83], "for_holes": [1.16, 1.78]}, "PBEsol_on_a_finer_k-mesh": {"for_electrons": [0.94, 0.39], "for_holes": [0.87, 1.43]}, "r²SCAN+rVV10_with_spin": {"for_electrons": [1.21, 0.62], "for_holes": [1.01, 1.6]}}, "upward_field_in_the_film_MV_per_cm": {"r²SCAN+rVV10": -1.6, "PBEsol": -1.7, "LDA": -1.7, "RPBE": -1.7, "TASK": -1.9}, "r²SCAN+rVV10_in_the_middle": {"upward_polarisation_of_its_structure_at_no_field_uC_per_cm2": 28.4, "upward_displacement_field_uC_per_cm2": 27.5, "strain_across_the_film_percent": -0.5}, "r²SCAN+rVV10_cation_planes_from_the_bottom": {"height_A": [0.0, 1.98, 4.05, 6.01, 8.09, 10.05, 12.13, 14.08, 16.17, 18.12, 20.21, 22.17, 24.26, 26.21, 28.3, 30.27, 32.5], "cations'_offset_above_their_layer's_anions_A": [0.12, 0.1, 0.11, 0.1, 0.12, 0.1, 0.12, 0.09, 0.11, 0.1, 0.12, 0.1, 0.12, 0.1, 0.11, 0.11, 0.2], "that_offset_in_the_bulk_A": [0.14, 0.13, 0.14, 0.13, 0.14, 0.13, 0.14, 0.13, 0.14, 0.13, 0.14, 0.13, 0.14, 0.13, 0.14, 0.13, 0.14], "states_at_the_Fermi_level_per_eV_and_cation": [0.041, 0.0016, 0.0012, 3.4e-05, 4.9e-05, 1e-06, 2.2e-06, 4.3e-08, 3.7e-07, 1.2e-08, 2.3e-06, 1.9e-07, 3.4e-05, 6.6e-06, 0.00064, 0.00055, 0.014], "cations'_mean_Bader_charge_e": [2.3, 1.56, 2.3, 1.56, 2.3, 1.56, 2.3, 1.56, 2.3, 1.56, 2.3, 1.56, 2.3, 1.56, 2.3, 1.56, 2.61]}, "r²SCAN+rVV10_interfaces": {"bottom": {"outermost_cations_to_the_electrode's_first_plane_A": 1.96, "that_plane's_buckling_A": 0.09, "outermost_non-metals'_heights_beyond_those_cations_A": {"O": [0.12, 0.12]}, "contacts_from_the_film_to_the_electrode": [{"pair": "Ti–O", "per_nm2": 6.4, "shortest_and_mean_A": [2.01, 2.01]}, {"pair": "O–Sr", "per_nm2": 25.4, "shortest_and_mean_A": [2.68, 2.68]}, {"pair": "Ti–Sr", "per_nm2": 25.4, "shortest_and_mean_A": [3.4, 3.4]}, {"pair": "Ba–Sr", "per_nm2": 6.4, "shortest_and_mean_A": [3.9, 3.9]}], "Bader_charge_of_the_electrode's_nearer_half_e_per_nm2": 1.68, "outermost_non-metals'_mean_Bader_charges_e": {"O": -1.31}, "search": "Of 2 structures relaxed on PET-MAD, no other was distinct and low enough to try in DFT."}, "top": {"outermost_cations_to_the_electrode's_first_plane_A": 2.12, "that_plane's_buckling_A": 0.19, "outermost_non-metals'_heights_beyond_those_cations_A": {"O": [-0.2, -0.2]}, "contacts_from_the_film_to_the_electrode": [{"pair": "Zr–O", "per_nm2": 6.4, "shortest_and_mean_A": [2.02, 2.02]}, {"pair": "O–Sr", "per_nm2": 25.4, "shortest_and_mean_A": [3.13, 3.13]}, {"pair": "Zr–Sr", "per_nm2": 25.4, "shortest_and_mean_A": [3.57, 3.57]}, {"pair": "Ba–Sr", "per_nm2": 6.4, "shortest_and_mean_A": [4.45, 4.45]}], "Bader_charge_of_the_electrode's_nearer_half_e_per_nm2": -0.28, "outermost_non-metals'_mean_Bader_charges_e": {"O": -1.38}, "search": "Of 2 structures relaxed on PET-MAD, no other was distinct and low enough to try in DFT."}}, "r²SCAN+rVV10_structure": {"formula": "Ti8O36Ba8Zr1Sr4Ru3", "cell_A": [[3.965, 0.0, 0.0], [0.0, 3.965, 0.0], [0.0, 0.0, 48.262]], "atoms_x_y_z_A": "O 1.98 1.98 -5.90; Sr 0.00 0.00 -5.85; O 0.00 1.98 -3.96; O 1.98 0.00 -3.96; Ru 1.98 1.98 -3.92; O 1.98 1.98 -2.01; Sr 0.00 0.00 -1.92; O 1.98 0.00 -0.12; O 0.00 1.98 -0.12; Ti 1.98 1.98 0.00; O 1.98 1.98 1.88; Ba 0.00 0.00 1.98; O 1.98 0.00 3.94; O 0.00 1.98 3.94; Ti 1.98 1.98 4.05; O 1.98 1.98 5.91; Ba 0.00 0.00 6.01; O 1.98 0.00 7.98; O 0.00 1.98 7.98; Ti 1.98 1.98 8.09; O 1.98 1.98 9.95; Ba 0.00 0.00 10.05; O 1.98 0.00 12.01; O 0.00 1.98 12.01; Ti 1.98 1.98 12.13; O 1.98 1.98 13.99; Ba 0.00 0.00 14.08; O 1.98 0.00 16.05; O 0.00 1.98 16.05; Ti 1.98 1.98 16.17; O 1.98 1.98 18.03; Ba 0.00 0.00 18.12; O 1.98 0.00 20.10; O 0.00 1.98 20.10; Ti 1.98 1.98 20.21; O 1.98 1.98 22.07; Ba 0.00 0.00 22.17; O 1.98 0.00 24.14; O 0.00 1.98 24.14; Ti 1.98 1.98 24.26; O 1.98 1.98 26.12; Ba 0.00 0.00 26.21; O 1.98 0.00 28.19; O 0.00 1.98 28.19; Ti 1.98 1.98 28.30; O 1.98 1.98 30.15; Ba 0.00 0.00 30.27; O 1.98 0.00 32.30; O 0.00 1.98 32.30; Zr 1.98 1.98 32.50; O 1.98 1.98 34.53; Sr 0.00 0.00 34.72; O 0.00 1.98 36.48; O 1.98 0.00 36.48; Ru 1.98 1.98 36.55; O 1.98 1.98 38.50; Sr 0.00 0.00 38.55; O 0.00 1.98 40.42; O 1.98 0.00 40.42; Ru 1.98 1.98 40.44"}}, "polarised_downwards": {"outcome": "It stays polar, with 77% of the bulk's polarisation across its middle.", "between_the_outermost_cation_planes_A": 32.43, "barriers_at_the_bottom_and_top_eV": {"HSE06's edges on r²SCAN+rVV10's line-up": {"for_electrons": [0.67, 1.28], "for_holes": [2.65, 2.04]}, "r²SCAN+rVV10": {"for_electrons": [0.28, 0.89], "for_holes": [1.93, 1.33]}, "PBEsol": {"for_electrons": [0.08, 0.61], "for_holes": [1.73, 1.2]}, "LDA": {"for_electrons": [0.05, 0.58], "for_holes": [1.72, 1.19]}, "RPBE": {"for_electrons": [0.13, 0.69], "for_holes": [1.76, 1.2]}, "TASK": {"for_electrons": [0.4, 1.1], "for_holes": [2.21, 1.51]}, "PBEsol_on_a_finer_k-mesh": {"for_electrons": [0.1, 0.63], "for_holes": [1.71, 1.18]}, "r²SCAN+rVV10_with_spin": {"for_electrons": [0.24, 0.85], "for_holes": [1.98, 1.37]}}, "upward_field_in_the_film_MV_per_cm": {"r²SCAN+rVV10": 1.9, "PBEsol": 1.6, "LDA": 1.6, "RPBE": 1.7, "TASK": 2.2}, "r²SCAN+rVV10_in_the_middle": {"upward_polarisation_of_its_structure_at_no_field_uC_per_cm2": -26.6, "upward_displacement_field_uC_per_cm2": -25.6, "strain_across_the_film_percent": -0.7}, "r²SCAN+rVV10_cation_planes_from_the_bottom": {"height_A": [0.0, 2.05, 4.01, 6.09, 8.05, 10.12, 12.08, 14.16, 16.11, 18.19, 20.14, 22.23, 24.19, 26.25, 28.23, 30.26, 32.43], "cations'_offset_above_their_layer's_anions_A": [-0.07, -0.1, -0.11, -0.09, -0.11, -0.09, -0.11, -0.09, -0.11, -0.09, -0.11, -0.09, -0.11, -0.1, -0.1, -0.08, -0.23], "that_offset_in_the_bulk_A": [-0.14, -0.13, -0.14, -0.13, -0.14, -0.13, -0.14, -0.13, -0.14, -0.13, -0.14, -0.13, -0.14, -0.13, -0.14, -0.13, -0.14], "states_at_the_Fermi_level_per_eV_and_cation": [0.071, 0.0012, 0.0047, 3.1e-05, 0.00033, 1.9e-06, 2.3e-05, 1.3e-07, 2.3e-06, 3.4e-08, 2e-06, 4.1e-07, 2.4e-05, 1.2e-05, 0.0005, 0.00076, 0.013], "cations'_mean_Bader_charge_e": [2.29, 1.56, 2.3, 1.56, 2.3, 1.56, 2.3, 1.56, 2.3, 1.56, 2.3, 1.56, 2.3, 1.56, 2.31, 1.54, 2.62]}, "r²SCAN+rVV10_interfaces": {"bottom": {"outermost_cations_to_the_electrode's_first_plane_A": 1.88, "that_plane's_buckling_A": 0.1, "outermost_non-metals'_heights_beyond_those_cations_A": {"O": [-0.07, -0.07]}, "contacts_from_the_film_to_the_electrode": [{"pair": "Ti–O", "per_nm2": 6.4, "shortest_and_mean_A": [1.83, 1.83]}, {"pair": "O–Sr", "per_nm2": 25.4, "shortest_and_mean_A": [2.81, 2.81]}, {"pair": "Ti–Sr", "per_nm2": 25.4, "shortest_and_mean_A": [3.4, 3.4]}, {"pair": "Ba–Sr", "per_nm2": 6.4, "shortest_and_mean_A": [3.97, 3.97]}], "Bader_charge_of_the_electrode's_nearer_half_e_per_nm2": 0.8, "outermost_non-metals'_mean_Bader_charges_e": {"O": -1.31}, "search": "Of 2 structures relaxed on PET-MAD, no other was distinct and low enough to try in DFT."}, "top": {"outermost_cations_to_the_electrode's_first_plane_A": 2.16, "that_plane's_buckling_A": 0.06, "outermost_non-metals'_heights_beyond_those_cations_A": {"O": [0.23, 0.23]}, "contacts_from_the_film_to_the_electrode": [{"pair": "Zr–O", "per_nm2": 6.4, "shortest_and_mean_A": [2.19, 2.19]}, {"pair": "O–Sr", "per_nm2": 25.4, "shortest_and_mean_A": [2.75, 2.75]}, {"pair": "Zr–Sr", "per_nm2": 25.4, "shortest_and_mean_A": [3.52, 3.52]}, {"pair": "Ba–Sr", "per_nm2": 6.4, "shortest_and_mean_A": [4.3, 4.3]}], "Bader_charge_of_the_electrode's_nearer_half_e_per_nm2": 1.42, "outermost_non-metals'_mean_Bader_charges_e": {"O": -1.38}, "search": "Of 2 structures relaxed on PET-MAD, no other was distinct and low enough to try in DFT."}}, "r²SCAN+rVV10_structure": {"formula": "Zr1O36Ba8Ti8Sr4Ru3", "cell_A": [[3.965, 0.0, 0.0], [0.0, 3.965, 0.0], [0.0, 0.0, 48.157]], "atoms_x_y_z_A": "Ru 1.98 1.98 -7.72; O 0.00 1.98 -7.71; O 1.98 0.00 -7.71; Sr 0.00 0.00 -5.80; O 1.98 1.98 -5.77; Ru 1.98 1.98 -3.83; O 0.00 1.98 -3.77; O 1.98 0.00 -3.77; Sr 0.00 0.00 -1.93; O 1.98 1.98 -1.83; Ti 1.98 1.98 0.00; O 1.98 0.00 0.07; O 0.00 1.98 0.07; Ba 0.00 0.00 2.05; O 1.98 1.98 2.14; Ti 1.98 1.98 4.01; O 1.98 0.00 4.12; O 0.00 1.98 4.12; Ba 0.00 0.00 6.09; O 1.98 1.98 6.18; Ti 1.98 1.98 8.05; O 1.98 0.00 8.15; O 0.00 1.98 8.15; Ba 0.00 0.00 10.12; O 1.98 1.98 10.21; Ti 1.98 1.98 12.08; O 1.98 0.00 12.19; O 0.00 1.98 12.19; Ba 0.00 0.00 14.16; O 1.98 1.98 14.24; Ti 1.98 1.98 16.11; O 1.98 0.00 16.22; O 0.00 1.98 16.22; Ba 0.00 0.00 18.19; O 1.98 1.98 18.28; Ti 1.98 1.98 20.14; O 1.98 0.00 20.25; O 0.00 1.98 20.25; Ba 0.00 0.00 22.23; O 1.98 1.98 22.32; Ti 1.98 1.98 24.19; O 1.98 0.00 24.29; O 0.00 1.98 24.29; Ba 0.00 0.00 26.25; O 1.98 1.98 26.35; Ti 1.98 1.98 28.23; O 1.98 0.00 28.33; O 0.00 1.98 28.33; Ba 0.00 0.00 30.26; O 1.98 1.98 30.35; Zr 1.98 1.98 32.43; O 1.98 0.00 32.65; O 0.00 1.98 32.65; Sr 0.00 0.00 34.56; O 1.98 1.98 34.62; Ru 1.98 1.98 36.54; O 0.00 1.98 36.57; O 1.98 0.00 36.57; Sr 0.00 0.00 38.48; O 1.98 1.98 38.51"}}, "notes_on_the_results": {"doubts": ["With the film polarised downwards, in r²SCAN+rVV10 a band edge at a face is within 0.3 eV of the Fermi level or past it, so carriers may spill into the film and screen it more than they would with the true gap.", "In the capacitor that it's compared with, in PBEsol, LDA and RPBE a band edge at a face is within 0.3 eV of the Fermi level or past it, which may pin those methods there."]}, "run_times": ["r²SCAN+rVV10 relaxation of the film's bulk crystal in VASP (5 atoms): 494 s on 32 vCPUs (AMD EPYC).", "r²SCAN+rVV10, PBEsol, LDA, RPBE, TASK band edges of the film's bulk crystal in VASP (5 atoms): 51 s on 32 vCPUs (AMD EPYC).", "HSE06 band edges of the film's bulk crystal in VASP (5 atoms): 881 s on 32 vCPUs (AMD EPYC).", "r²SCAN+rVV10 Berry phases and PBEsol optical permittivity of the film's bulk crystal in VASP (5 atoms): 1,003 s on 32 vCPUs (AMD EPYC).", "r²SCAN+rVV10 relaxation of an electrode's bulk crystal in VASP (5 atoms): 482 s on 16 vCPUs (AMD EPYC).", "search for an interface's structure with the learned potential PET-MAD, 4 runs (35 atoms): 36 to 43 s each on 8 vCPUs (AMD EPYC).", "first relaxation of a capacitor with the learned potential PET-MAD, 3 runs (60 atoms): 14 to 15 s each on 8 vCPUs (AMD EPYC, Intel Xeon).", "r²SCAN+rVV10 relaxation of a capacitor in VASP, with steps from PET-MAD, 4 runs (60 atoms): 1,025 to 3,067 s each on 32 vCPUs (AMD EPYC).", "r²SCAN+rVV10 single point of a capacitor in VASP, with Bader charges by critic2, 3 runs (60 atoms): 400 to 485 s each on 32 vCPUs (Intel Xeon).", "PBEsol, LDA, RPBE single points of a capacitor in VASP, 3 runs (60 atoms): 297 to 406 s each on 32 vCPUs (AMD EPYC).", "PBEsol single point of a capacitor in VASP, 3 runs (60 atoms): 280 to 334 s each on 32 vCPUs (AMD EPYC, Intel Xeon).", "r²SCAN+rVV10 single point of a capacitor with spin in VASP, 3 runs (60 atoms): 904 to 1,189 s each on 32 vCPUs (AMD EPYC, Intel Xeon).", "TASK single point of a capacitor in VASP, 3 runs (60 atoms): 332 to 443 s each on 32 vCPUs (AMD EPYC, Intel Xeon).", "r²SCAN+rVV10 band edges and Berry phase of a crystal that repeats the film's middle in VASP, 3 runs (5 atoms): 87 to 96 s each on 32 vCPUs (AMD EPYC, Intel Xeon)."]}